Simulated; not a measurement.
{"formula": "BaHo2CuO5", "space_group": "Pnma", "property": "phonon spectrum", "method": {"name": "harmonic phonons by finite displacements in r²SCAN", "program": "Our DFT code for the forces and phonopy 4.13 for the interpolation, with our own scripts for the force constants and sums", "known_error": "In our tests of r²SCAN on magnetic insulators, mostly with a U, the highest optical frequency at Γ, without any longitudinal shift, was typically 1% from the measured one and at worst 35% (17 crystals), and the entropy, which lacks the spins' part, up to 22% too low (4)."}, "notes": ["The force constants are from frozen waves at 8 distinct wavevectors, on a superlattice that is at least 11 Å across.", "Its magnetic state has less symmetry than its space group, as has any distortion that comes with it, which can split modes, and where it makes two kinds of one named point, the softer is listed.", "The LO–TO splitting is from Born charges and ε∞ found by perturbation theory in our DFT code with PBEsol+U, on the crystal as relaxed in PBEsol+U, with a U of 7 eV on Cu, so the longitudinal modes and the highest frequency are less sure than the rest.", "The optical frequencies at Γ are without the shift of the longitudinal modes.", "The sums over the modes are given whether or not the crystal survives to each temperature, and leave out anharmonicity, thermal expansion and the spins' part.", "The sums also lack the part of the 4f electrons that are held in the core.", "An instability between the calculated wavevectors could be missed, as could a weak one to a uniform strain.", "The Debye temperature is that of a Debye spectrum with the same mean frequency, and can lie far from the usual one, which rests on the sound waves.", "The dispersion's lines are in the reciprocal axes of the conventional cell, and run from Γ up to the wave that doubles the primitive cell. A point with * is interpolated, which is least sure for the lowest branches, and can make a real mode imaginary. At ζ = 0 the longitudinal modes have their shift for that direction. The moments make some equivalent directions unlike. Each line is only one of those, and its indices don't say which. Only the lowest and the highest modes are listed, and … stands for the rest.", "Wavevectors q are in the reciprocal axes of the conventional cell.", "Our tests of these vibrations against measurement had no crystal with a partly filled 4f shell in the core.", "The remaining notes are on the crystal's structure and ground state.", "Ho is calculated as trivalent, with its 4f electrons held in the core, so their moment and levels are left out. Its PAW file is pslibrary's, regenerated with an added f projector that was set by agreement with VASP.", "r²SCAN can choose the wrong magnetic order, or give one to a crystal that really has none."], "caution": "The crystal's structure or ground state is in some doubt; see the notes after the results.", "structure": {"cell": {"a": 12.1, "b": 5.634, "c": 7.106}, "sites": [["Ba", "4c", 0.0951, 0.25, 0.0695], ["Ho", "4c", 0.2121, 0.25, 0.6152], ["Ho", "4c", 0.4258, 0.25, 0.8973], ["Cu", "4c", 0.3392, 0.25, 0.2839], ["O", "4c", 0.3994, 0.25, 0.5827], ["O", "8d", 0.0676, 0.5062, 0.6638], ["O", "8d", 0.2277, 0.0041, 0.3561]], "relaxed_in": "r²SCAN", "starting_structure": "a measured one from the Crystallography Open Database"}, "values": {"has_imaginary_modes": false, "highest_frequency_cm-1": 614, "optical_frequencies_at_gamma_cm-1": [65, 65, 73, 75, 76, 85, 95, 96, 99, 100, 100, 102, 105, 110, 112, 112, 121, 121, 127, 129, 130, 130, 134, 135, 140, 140, 141, 142, 144, 155, 157, 161, 162, 164, 169, 178, 178, 179, 185, 187, 190, 203, 206, 225, 231, 233, 235, 240, 241, 243, 245, 246, 252, 268, 270, 272, 284, 284, 297, 299, 304, 309, 313, 319, 322, 331, 332, 349, 365, 370, 377, 379, 382, 382, 389, 396, 397, 397, 400, 402, 402, 419, 423, 426, 433, 442, 442, 453, 458, 462, 462, 477, 481, 500, 502, 512, 519, 545, 558, 572, 585, 594, 597, 601, 612], "highest_longitudinal_frequency_at_gamma_cm-1": 614, "frequencies_at_zone_boundary_cm-1": {"q = (1/2, 0, 0)": [36, 36, 43, 43, 71, 71, 78, 78, 89, 89, 95, 95, 96, 96, 100, 100, 111, 111, 115, 115, 118, 118, 128, 128, 131, 131, 139, 139, 140, 140, 149, 149, 157, 157, 164, 164, 173, 173, 177, 177, 185, 185, 188, 188, 204, 204, 233, 233, 238, 238, 241, 241, 244, 244, 248, 248, 268, 268, 271, 271, 296, 296, 308, 308, 313, 313, 328, 328, 339, 339, 354, 354, 369, 369, 389, 389, 390, 390, 396, 396, 402, 402, 404, 404, 425, 425, 440, 440, 446, 446, 454, 454, 466, 466, 492, 492, 501, 501, 540, 540, 551, 551, 580, 580, 597, 597, 608, 608], "q = (0, 0, 1/2)": [56, 56, 69, 69, 77, 77, 79, 79, 85, 85, 87, 87, 94, 94, 100, 100, 112, 112, 113, 113, 114, 114, 134, 134, 138, 138, 139, 139, 140, 140, 156, 156, 156, 156, 161, 161, 165, 165, 174, 174, 180, 180, 187, 187, 209, 209, 216, 216, 233, 233, 238, 238, 244, 244, 263, 263, 270, 270, 283, 283, 294, 294, 297, 297, 312, 312, 332, 332, 339, 339, 374, 374, 374, 374, 386, 386, 391, 391, 397, 397, 402, 402, 409, 409, 411, 411, 425, 425, 452, 452, 461, 461, 476, 476, 493, 493, 499, 499, 539, 539, 552, 552, 573, 573, 593, 593, 610, 610], "q = (1/2, 0, 1/2)": [62, 62, 66, 66, 69, 69, 72, 72, 80, 80, 91, 91, 104, 104, 107, 107, 110, 110, 115, 115, 127, 127, 127, 127, 134, 134, 138, 138, 141, 141, 146, 146, 155, 155, 161, 161, 169, 169, 171, 171, 182, 182, 188, 188, 210, 210, 216, 216, 232, 232, 239, 239, 241, 241, 261, 261, 278, 278, 284, 284, 288, 288, 300, 300, 316, 316, 330, 330, 338, 338, 362, 362, 382, 382, 382, 382, 392, 392, 395, 395, 401, 401, 408, 408, 411, 411, 423, 423, 455, 455, 460, 460, 469, 469, 492, 492, 507, 507, 545, 545, 559, 559, 562, 562, 596, 596, 608, 608], "q = (0, 1/2, 0)": [69, 69, 69, 69, 77, 77, 83, 83, 84, 84, 92, 92, 102, 102, 102, 102, 120, 120, 121, 121, 123, 123, 129, 129, 131, 131, 144, 144, 153, 153, 154, 154, 164, 164, 170, 170, 178, 178, 187, 187, 200, 200, 205, 205, 221, 221, 227, 227, 239, 239, 246, 246, 253, 253, 262, 262, 280, 280, 293, 293, 303, 303, 304, 304, 326, 326, 346, 346, 351, 351, 372, 372, 381, 381, 392, 392, 396, 396, 408, 408, 413, 413, 414, 414, 429, 429, 431, 431, 448, 448, 458, 458, 483, 483, 488, 488, 517, 517, 532, 532, 544, 544, 553, 553, 569, 569, 594, 594], "q = (1/2, 1/2, 0)": [70, 70, 70, 70, 84, 84, 84, 84, 89, 89, 89, 89, 95, 95, 95, 95, 121, 121, 121, 121, 127, 127, 127, 127, 137, 137, 137, 137, 152, 152, 152, 152, 173, 173, 173, 173, 180, 180, 180, 180, 203, 203, 203, 203, 224, 224, 224, 224, 241, 241, 241, 241, 258, 258, 258, 258, 286, 286, 286, 286, 305, 305, 305, 305, 337, 337, 337, 337, 363, 363, 363, 363, 386, 386, 386, 386, 402, 402, 402, 402, 415, 415, 415, 415, 428, 428, 428, 428, 457, 457, 457, 457, 479, 479, 479, 479, 521, 521, 521, 521, 554, 554, 554, 554, 581, 581, 581, 581], "q = (0, 1/2, 1/2)": [74, 74, 75, 75, 83, 83, 87, 87, 88, 88, 96, 96, 103, 103, 105, 105, 108, 108, 110, 110, 116, 116, 119, 119, 136, 136, 152, 152, 159, 159, 160, 160, 166, 166, 166, 166, 178, 178, 189, 189, 200, 200, 206, 206, 222, 222, 222, 223, 229, 229, 233, 233, 250, 250, 262, 262, 292, 293, 295, 295, 309, 309, 318, 318, 330, 331, 348, 348, 360, 360, 365, 365, 381, 381, 388, 389, 391, 391, 397, 397, 403, 403, 414, 415, 428, 428, 435, 435, 447, 447, 461, 461, 463, 463, 477, 478, 529, 529, 533, 534, 545, 545, 565, 566, 569, 570, 589, 589], "q = (1/2, 1/2, 1/2)": [74, 74, 74, 74, 85, 85, 85, 85, 91, 91, 91, 91, 101, 101, 101, 101, 114, 114, 114, 114, 122, 122, 122, 122, 138, 138, 139, 139, 159, 159, 159, 159, 168, 168, 168, 168, 184, 184, 184, 184, 202, 202, 202, 202, 223, 223, 223, 223, 229, 229, 230, 230, 256, 256, 256, 256, 298, 298, 298, 298, 306, 306, 307, 307, 347, 347, 347, 347, 366, 366, 366, 366, 374, 374, 374, 374, 398, 398, 399, 399, 407, 407, 408, 408, 440, 440, 441, 441, 449, 449, 449, 449, 466, 466, 466, 466, 530, 530, 530, 530, 558, 558, 558, 558, 580, 580, 580, 580]}, "dispersion_cm-1": {"(ζ, 0, 0)": {"ζ = 0": [0, 0, 0, 65, 65, 73, 75, 76, 85, 96, 97, 99, 100, 100, 102, 105, 110, 112, "…", 585, 594, 597, 601, 614], "ζ = 1/4*": [18, 23, 37, 53, 59, 75, 76, 83, 86, 94, 94, 96, 99, 101, 106, "…", 582, 595, 600, 602, 612], "ζ = 1/2": [36, 36, 43, 43, 71, 71, 78, 78, 89, 89, 95, 95, 96, 96, 101, 101, 111, 111, 115, 115, 118, 118, 128, 128, 131, 131, 139, 139, 140, 140, "…", 540, 540, 551, 551, 580, 580, 597, 597, 608, 608]}, "(0, ζ, 0)": {"ζ = 0": [0, 0, 0, 65, 65, 73, 75, 76, 85, 95, 97, 100, 100, 102, 105, 107, 110, 112, "…", 585, 594, 597, 601, 612], "ζ = 1/4*": [39, 40, 68, 70, 76, 79, 82, 82, 89, 93, 95, 97, 100, 101, 102, "…", 574, 580, 581, 594, 607], "ζ = 1/2": [69, 69, 69, 69, 77, 77, 83, 83, 84, 84, 92, 92, 102, 102, 102, 102, 120, 120, 121, 121, 123, 123, 129, 129, 131, 131, 144, 144, 153, 153, 154, 154, "…", 532, 532, 544, 544, 553, 553, 569, 569, 594, 594]}, "(0, 0, ζ)": {"ζ = 0": [0, 0, 0, 65, 65, 73, 75, 76, 85, 95, 99, 99, 100, 102, 105, 110, 110, 112, "…", 585, 594, 600, 601, 612], "ζ = 1/4*": [31, 38, 55, 71, 71, 73, 73, 78, 80, 89, 91, 95, 98, 99, 101, "…", 582, 593, 595, 607, 611], "ζ = 1/2": [56, 56, 69, 69, 77, 77, 79, 79, 85, 85, 87, 87, 94, 94, 100, 100, 112, 112, 113, 113, 114, 114, 134, 134, 138, 138, 139, 139, 140, 140, "…", 539, 539, 552, 552, 573, 573, 593, 593, 610, 610]}}, "density_of_states": {"bin_width_cm-1": 40, "percent_of_modes": [0, 5, 13, 12, 9, 8, 6, 7, 5, 8, 8, 6, 3, 4, 5, 1]}, "mean_frequency_cm-1": 281, "mean_frequency_by_element_cm-1": {"Ba": 102, "Ho": 146, "Cu": 219, "O": 384}, "debye_temperature_of_the_mean_frequency_K": 540, "widest_gap_cm-1": 0, "zero_point_energy_meV_per_atom": 52.3, "vibrational_free_energy_meV_per_atom": {"50 K": 52, "100 K": 50, "200 K": 38, "298 K": 17, "600 K": -86, "1000 K": -279}, "vibrational_entropy_J_per_K_mol_atoms": {"50 K": 1.9, "100 K": 6.8, "200 K": 16.4, "298 K": 24.1, "600 K": 39.9, "1000 K": 52.3}, "isochoric_heat_capacity_J_per_K_mol_atoms": {"50 K": 4.2, "100 K": 10.2, "200 K": 17.6, "298 K": 20.9, "600 K": 23.8, "1000 K": 24.5}, "isochoric_specific_heat_at_298_K_J_per_g_K": 0.308, "mean_on_site_force_constant_N_per_m": {"Ba": 99, "Ho": 249, "Cu": 212, "O": 153}, "rms_displacement_along_one_axis_at_298_K_Å": {"Ba": 0.083, "Ho": 0.06, "Cu": 0.067, "O": 0.08}, "rms_displacement_along_one_axis_at_0_K_Å": {"Ba": 0.037, "Ho": 0.029, "Cu": 0.038, "O": 0.057}, "rms_displacement_by_axis_at_298_K_Å": {"Ba": {"a": 0.078, "b": 0.079, "c": 0.091}, "Ho": {"a": 0.059, "b": 0.061, "c": 0.061}, "Cu": {"a": 0.067, "b": 0.063, "c": 0.07}, "O": {"a": 0.079, "b": 0.079, "c": 0.083}}}, "ground_state": {"method": "r²SCAN", "program": "our DFT code", "energy_above_hull_meV_per_atom": 0, "magnetic_order_without_4f_moments": "antiferromagnetic"}, "notes_on_the_results": {"notes": ["The zone's boundary is listed only where a wave doubles the cell. The softest mode there has 55% of its kinetic energy on Ho, 23% on Ba and 13% on O, and moves the atoms mostly along b.", "The spectrum has no gap wider than 6 cm⁻¹.", "The forces are those of its calculated antiferromagnetic order at 0 K.", "The remaining notes are on the crystal's structure and ground state.", "Without a U, the gap in r²SCAN of a compound with moments on an open d shell can be several times too narrow."]}, "run_times": {"this_property": ["Our DFT code, r²SCAN single point, 248 runs (spin-polarised): from 63 s (72 atoms, 24 k-points) to 11 min (144 atoms, 12 k-points) on 16 vCPUs, summing to 14 h.", "Our DFT code, PBEsol+U single point, 3 runs (72 atoms, spin-polarised): from 3.6 min to 4.5 min (both of those: 16 k-points) on 16 vCPUs, summing to 12 min.", "Our DFT code, PBEsol+U search for the lowest filling of the orbitals (72 atoms, 4 k-points, spin-polarised, light settings): 56 s on 4 vCPUs (Intel Xeon).", "Our DFT code, PBEsol+U relaxation (72 atoms, 16 k-points, spin-polarised, 8 steps): 12 min on 16 vCPUs (AMD EPYC).", "Our DFT code, PBEsol+U single point with band energies (72 atoms, 48 k-points, bands at 56 k-points, spin-polarised): 7.2 min on 32 vCPUs (Intel Xeon).", "Our DFT code, PBEsol+U single point with band energies, 2 runs (72 atoms, 48 k-points, spin-polarised): 5.8 min (bands at 25 k-points) and 16 min (bands at 16 k-points) on 16 vCPUs (Intel Xeon).", "Our DFT code, PBEsol+U DFPT permittivity and Born charges with their ground state (72 atoms, 16 k-points, 128-point k-mesh for the field's response in a reduced basis, spin-polarised): 36 min on 32 vCPUs (Intel Xeon).", "phonopy, phonon spectrum and thermal properties from given force constants (36 atoms): 22 s on 4 vCPUs (Intel Xeon).", "phonopy, phonon density of states from given force constants (36 atoms): 5 s on 4 vCPUs (Intel Xeon).", "phonopy, phonon dispersion from given force constants (36 atoms): 2 s on 4 vCPUs (Intel Xeon).", "Together these used 265 vCPU-hours."]}}